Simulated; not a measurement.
{"formula": "TlCuHfS3", "space_group": "Cmcm", "property": "refractive index and optical absorption", "method": {"name": "r²SCAN by independent particles, moved to HSE06's gap, without excitons, local fields, phonons or spin–orbit coupling", "program": "dft", "known_error": "In our tests on 54 crystals with direct gaps over 1.2 eV, it missed the refractive index measured below the gap by 3% on average, while Abbe numbers were about a quarter too high, and absorption near the edge was often only half the measured."}, "notes": ["If p, d or f levels of Tl form a band edge, spin–orbit coupling mixes them, which can brighten a weak or forbidden transition, though not one that parity forbids, and can shrink the spread between polarisations.", "The onsets share the error of HSE06's gap. In our tests on nine compounds of Cu with an early transition metal, HSE06 was usually too wide, by 0.3 eV on average, and in two such oxides of Ag it was within 0.25.", "The remaining notes are on the crystal's structure and ground state.", "r²SCAN puts Cu's and Ag's filled d levels too high, so such a compound's gap is typically 0.6 to 1.1 eV too narrow, and can close."], "caution": "Some of these results are doubtful; see the notes after them.", "values": {"refractive_index_at_long_wavelengths": 2.85, "electronic_permittivity": 8.12, "refractive_index_at_589_nm": 3.22, "refractive_index_at_589_nm_by_polarisation": {"along a": 3.19, "along b": 3.06, "along c": 3.41}, "birefringence_at_long_wavelengths": 0.209, "birefringence_at_589_nm": 0.352, "abbe_number": null, "onset_of_direct_absorption_at_1_per_μm_eV": 1.91, "onset_above_band_gap_eV": 0.16, "onset_of_direct_absorption_at_10_per_μm_eV": 2.94, "direct_absorption_at_589_nm_per_μm": 2.6, "efficiency_of_an_ideal_solar_cell_0.5_μm_thick_by_direct_absorption_percent": 21.9}, "structure": {"cell": {"a": 3.704, "b": 14.248, "c": 9.76}, "sites": [["Tl", "4c", 0, 0.2578, 0.25], ["Cu", "4c", 0, 0.5398, 0.25], ["Hf", "4a", 0, 0, 0], ["S", "4c", 0, 0.9409, 0.25], ["S", "8f", 0, 0.3795, 0.5486]], "relaxed_in": "r²SCAN", "starting_structure": "a calculated one from the Materials Project"}, "ground_state": {"method": "r²SCAN", "program": "dft", "energy_above_hull_meV_per_atom": 0, "magnetic_order": "none"}, "notes_on_the_results": {"notes": ["Every transition is moved up by 0.70 eV, which makes the least direct gap 1.77 eV, as in HSE06. That is also its band gap, to within 0.02 eV.", "The transition across r²SCAN's least direct gap, at Γ, is forbidden or nearly so: its Kane energy 2|p|²/m is under 0.01 eV. The first transition at that point whose mean Kane energy is 1 eV or more lies 1.08 eV higher.", "Some polarisation reaches 1 per μm at 1.88 eV, and at 2.20 eV all of them do, a spread of 0.32 eV. By axis, it is first reached at 1.88 eV along a, 2.20 eV along b and 2.10 eV along c.", "Up to 9 eV, the mean ε₂, smoothed, has peaks of 1.3 at 2.4 eV, 15 at 3.7 eV, 8.9 at 5.8 eV and 8.4 at 7.3 eV.", "Light of 589 nm lies above the direct gap, so the index there is the real part of a complex one, which we haven't tested and which can change fast with the wavelength. The mean index rises by 0.0886 from 656 to 486 nm, for an Abbe number of 25.1, which doesn't count, since the crystal absorbs at or near those wavelengths.", "Sunlight (AM1.5G) offers 21.0 mA/cm² above the band gap of 1.75 eV, of which a film 500 nm thick on a mirror, with no reflection at its front, absorbs 16.5. With only the radiative loss of a perfect absorber with that gap, a film's efficiency would be 21.9%."]}, "run_times": {"this_property": ["HSE06 single point with band energies (12 atoms, 81 k-points, bands at 6 k-points): 32 s on 16 vCPUs (AMD EPYC).", "r²SCAN single point with independent-particle optics, 2 runs (12 atoms, 81 k-points): 17 s (1 k-point for the optics, 28 empty bands) and 4.9 min (59 empty bands) on 4 vCPUs (AMD EPYC).", "Together these used 29 vCPU-minutes."]}}